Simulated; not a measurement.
{"formula": "La3TaO7", "space_group": "Cmcm", "property": "infrared spectrum", "method": {"name": "r²SCAN, from the harmonic vibrations at Γ and the Born charges", "program": "dft", "known_error": "In our tests of r²SCAN on 200 measured infrared and Raman lines of 41 crystals, half of the frequencies were within 1.6% and nine in ten within 7%, soft ones worst, but no intensity was compared with a measurement."}, "notes": ["By symmetry, the optical modes are 8Ag + 8B1g + 5B2g + 6B3g, seen in Raman spectra alone; 9B1u + 11B2u + 9B3u, seen in infrared spectra alone; and 7Au, seen in neither.", "The lines are at their harmonic, transverse frequencies, and a negative one is imaginary. Stability away from Γ wasn't calculated. Only some are described one by one, mostly the strongest. Intensities are areas, averaged over directions and for a mole of the formula as it's written. A relative one has the largest as 100, and is null where symmetry forbids the line. Brackets give the direction of the field that is absorbed. Only the main shares of the kinetic energy are given. A line with no motion named may still stretch bonds.", "The values leave out spin–orbit coupling.", "The remaining notes are on the crystal's structure and ground state.", "In a wide-gap oxide of Ti, V, Nb, Ta, Mo or W, the gap in r²SCAN is typically 0 to 15% below the measured edge of absorption, by our tests."], "caution": "Some of these results are doubtful; see the notes after them.", "structure": {"cell": {"a": 11.198, "b": 7.58, "c": 7.778}, "sites": [["La", "4a", 0, 0, 0], ["La", "8g", 0.2269, 0.2982, 0.25], ["Ta", "4b", 0, 0.5, 0], ["O", "4c", 0, 0.4375, 0.25], ["O", "8g", 0.1301, 0.0246, 0.25], ["O", "16h", 0.1242, 0.315, 0.533]], "relaxed_in": "r²SCAN", "starting_structure": "a calculated one from the Materials Project"}, "values": {"infrared_active_lines": 29, "strongest_line_cm-1": null, "as_calculated_for_the_unstable_structure": {"strongest_line_cm-1": 207, "its_intensity_km_per_mol": 2657, "total_intensity_km_per_mol": 13217, "highest_polar_longitudinal_frequency_cm-1": 682, "lines": [{"frequency_cm-1": -32, "symmetry": "B1u (∥ c)", "relative_intensity": 2, "raman_active": false, "kinetic_energy": "La 87%"}, {"frequency_cm-1": -4, "symmetry": "B2u (∥ b)", "relative_intensity": 21, "raman_active": false, "kinetic_energy": "La 73%, O 22%"}, {"frequency_cm-1": 149, "symmetry": "B3u (∥ a)", "relative_intensity": 35, "raman_active": false, "kinetic_energy": "La 54%, O 35%"}, {"frequency_cm-1": 207, "symmetry": "B1u (∥ c)", "relative_intensity": 100, "raman_active": false, "kinetic_energy": "O 65%, La 19%, Ta 16%"}, {"frequency_cm-1": 270, "symmetry": "B3u (∥ a)", "relative_intensity": 73, "raman_active": false, "kinetic_energy": "O 62%, La 33%"}, {"frequency_cm-1": 303, "symmetry": "B3u (∥ a)", "relative_intensity": 22, "raman_active": false, "kinetic_energy": "O 83%"}, {"frequency_cm-1": 307, "symmetry": "B1u (∥ c)", "relative_intensity": 30, "raman_active": false, "kinetic_energy": "O 82%"}, {"frequency_cm-1": 316, "symmetry": "B2u (∥ b)", "relative_intensity": 75, "raman_active": false, "kinetic_energy": "O 63%, Ta 26%"}, {"frequency_cm-1": 582, "symmetry": "B1u (∥ c)", "relative_intensity": 22, "raman_active": false, "kinetic_energy": "O 100%", "motion": "stretches Ta–O"}, {"frequency_cm-1": 843, "symmetry": "B3g", "relative_intensity": null, "raman_active": true, "kinetic_energy": "O 100%", "motion": "stretches Ta–O"}], "all_absorbing_lines_cm-1": [-32, -4, 81, 83, 91, 111, 120, 124, 149, 183, 188, 207, 217, 244, 263, 263, 270, 303, 307, 316, 326, 391, 407, 435, 436, 446, 526, 527, 582], "their_relative_intensities": [2, 21, 0, 4, 18, 0, 0, 2, 35, 0, 0, 100, 4, 9, 1, 8, 73, 22, 30, 75, 4, 0, 5, 18, 9, 6, 15, 14, 22]}}, "ground_state": {"method": "r²SCAN", "program": "dft", "energy_above_hull_meV_per_atom": 0, "magnetic_order": "none"}, "notes_on_the_results": {"notes": ["No line or strength counts as a value, since the structure is unstable.", "The Born charges, as means over directions and each element's atoms, are 4.22 for La, 6.95 for Ta and −2.80 for O.", "An imaginary frequency means that in r²SCAN the crystal would distort along that vibration. Moving the atoms along the vibration at 32i cm⁻¹ would lower the space group to Cmc2_1.", "The remaining notes are on the crystal's structure and ground state.", "Learned potentials relaxed some other structures of this formula and put them higher, and DFT didn't calculate them, so one may still be lower."]}, "run_times": {"this_property": ["r²SCAN DFPT Γ-point phonons, permittivity and Born charges with their ground state (22 atoms, 36 k-points, 192-point k-mesh for the field's response in a reduced basis): 6.5 min on 16 vCPUs (AMD EPYC)."]}}